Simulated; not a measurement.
{"formula": "Hf2Se3", "space_group": "Cc", "property": "plasma frequency and Fermi velocity", "method": {"name": "r²SCAN", "program": "The DFT code and BoltzTraP2 26.3.1", "known_error": "In our tests on 28 metals, its plasma frequencies missed the measured ones by 13% in the median and were mostly too high, most of all in the magnets Fe and FeSn, at 1.7 and 2.6 times the measured."}, "notes": ["BoltzTraP2 interpolated the bands from 951 irreducible k-points. The sums over the Fermi surface are at 300 K, without spin–orbit coupling. The plasma frequency is Drude's, unscreened. All electrons are taken to have one mean free path λ, which isn't calculated. Correlations that make electrons heavier are left out."], "caution": "The crystal's structure or ground state is in some doubt; see the notes after the results.", "values": {"plasma_frequency_eV": 3.02, "rms_fermi_velocity_1e5_m_per_s": 4.3, "resistivity_times_mean_free_path_1e-16_ohm_m2": 23.8, "lowest_plasma_frequency_eV": 1.16, "highest_plasma_frequency_eV": 3.7, "resistivity_times_mean_free_path_along_best_axis_1e-16_ohm_m2": 16.6, "resistivity_times_mean_free_path_along_worst_axis_1e-16_ohm_m2": 131}, "structure": {"cell": {"a": 11.178, "b": 6.45, "c": 13.072, "beta": 106.54}, "sites": [["Hf", "4a", 0, 0.0855, 0], ["Hf", "4a", 0.0779, 0.4153, 0.233], ["Hf", "4a", 0.1675, 0.4184, 0.4998], ["Hf", "4a", 0.3261, 0.087, -0.0018], ["Se", "4a", 0.0393, 0.2396, 0.6267], ["Se", "4a", 0.12, 0.0828, 0.3679], ["Se", "4a", 0.2156, 0.2428, 0.1302], ["Se", "4a", 0.2894, 0.4165, 0.8676], ["Se", "4a", 0.3689, 0.2527, 0.6275], ["Se", "4a", 0.4551, 0.0825, 0.3719]], "relaxed_in": "r²SCAN", "starting_structure": "a calculated one from the Materials Project"}, "ground_state": {"method": "r²SCAN", "program": "dft", "energy_above_hull_meV_per_atom": 18, "magnetic_order": "none"}, "notes_on_the_results": {"notes": ["The plasma frequency is 3.70 eV along b, 3.50 along a and 1.16 normal to the ab plane, with a root mean square of 3.02. On their own k-mesh, these sums have 0.42 states per eV and atom at the Fermi level.", "The resistivity times λ is 16.6 × 10⁻¹⁶ Ω m² along b, 17.1 along a and 131 normal to the ab plane, with a harmonic mean of 23.8.", "The remaining notes are on the crystal's structure and ground state.", "Learned potentials relaxed some other structures of this formula and put them higher, and DFT didn't calculate them, so one may still be lower."]}, "run_times": {"this_property": ["r²SCAN single point with band energies, 7 runs (20 atoms, 108 k-points): from 52 s (bands at 57 k-points) to 8.9 min (bands at 951 k-points) on 16 vCPUs, summing to 23 min.", "BoltzTraP2, band interpolation and Boltzmann transport, 4 runs (20 atoms, 6 bands): from 3 s (57 irreducible k-points) to 6 s (951 irreducible k-points) on 4 vCPUs (AMD EPYC), summing to 15 s.", "Together these used 6.3 vCPU-hours."]}}